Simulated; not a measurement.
{"formula": "SrCaCu2F8", "space_group": "I-4", "property": "relaxed structure and formation energy", "method": {"name": "r²SCAN+U (U = 3 eV on Cu)", "program": "dft", "known_error": "On oxides, oxysalts and halides of mono- and divalent Cu in our tests, each left out of the fit of its elements' energies, it missed measured formation enthalpies by 0.02 eV per atom on average. Its competing phases and elements may have used any of our builds. Put on one zero, their energies agreed within 0.13 meV per atom in nine of ten, but about one magnetic run in fifty ended in another state."}, "notes": ["A learned potential took the relaxation's first steps, and DFT finished it. No distortion of lower symmetry was looked for, except any that an order of spins or orbitals brings, so the crystal may be unstable against one.", "The hull is built from a list of measured and predicted phases of these elements, in the same method. Most of those were relaxed by a learned potential and then loosely by DFT, which in a few left the potential's cell as it was.", "The energies of the metals with a U, and of O₂, F₂ and Cl₂, each have a shift that is fitted to measured formation enthalpies.", "A label such as Cu1 counts that element's sites, in the structure's order.", "The formation energy is relative to fcc Sr (ferromagnetic in r²SCAN, unlike the real metal; the moments lower that metal by about 8 meV per Sr atom), fcc Ca, Cu's fitted energy and F₂'s fitted energy.", "Our list of phases has no other structure of this formula, so none was compared.", "In our tests on five chlorides and bromides, the gap in r²SCAN with a U was up to 1.5 eV too narrow. We have tested no fluoride, whose gap may be several eV too narrow.", "r²SCAN+U can choose the wrong magnetic order, or give one to a crystal that really has none."], "caution": "Some of these results are doubtful; see the notes after them.", "values": {"formation_energy_eV_per_atom": -3.01, "energy_above_hull_meV_per_atom": 75, "band_gap_eV": 3.39, "gap_is_direct": false, "least_direct_gap_eV": 3.44, "density_g_per_cm3": 4.15, "volume_Å3_per_atom": 13.57, "magnetic_order": "ferrimagnetic", "kind_of_order_is_decided_in_this_method": true, "net_moment_μB_per_formula_unit": 0.0, "dimensions_of_bonding": 3, "is_polar": false, "nearest_neighbours_Å": {"Cu–F": 1.89, "Ca–F": 2.31, "Sr–F": 2.43}, "neighbours": {"Sr": "8 F (4 at 2.43 and 4 at 2.54 Å) [SrF₈ triangular dodecahedron]", "Ca": "8 F (4 at 2.31 and 4 at 2.41 Å) [CaF₈ triangular dodecahedron]", "Cu1": "4 F at 1.89 Å [CuF₄, with angles of 97 and 138°]", "Cu2": "4 F at 1.90 Å [CuF₄, with angles of 96 and 142°]", "F1": "1 Cu at 1.89 Å, 1 Ca at 2.41 Å and 1 Sr at 2.43 Å", "F2": "1 Cu at 1.90 Å, 1 Ca at 2.31 Å and 1 Sr at 2.54 Å"}, "shortest_distances_of_other_pairs_Å": {"Sr–Ca": 3.84, "Sr–Cu": 3.84, "Ca–Cu": 3.84, "Cu–Cu": 3.84}, "lowest_mixture_of_other_formulas": [{"formula": "CaCuF4", "space_group": "I4/mcm", "share_of_atoms": 0.5, "formation_energy_eV_per_atom": -3.088, "structure_is_from": "the Materials Project"}, {"formula": "SrCuF4", "space_group": "I4/mcm", "share_of_atoms": 0.5, "formation_energy_eV_per_atom": -3.081, "structure_is_from": "the Materials Project"}], "energy_above_that_mixture_meV_per_atom": 75}, "structure": {"cell": {"a": 5.521, "c": 10.681}, "sites": [["Sr", "2a", 0, 0, 0], ["Ca", "2c", 0, 0.5, 0.25], ["Cu", "2b", 0, 0, 0.5], ["Cu", "2d", 0, 0.5, 0.75], ["F", "8g", 0.1328, 0.291, 0.436], ["F", "8g", 0.1593, 0.783, 0.8077]], "relaxed_in": "r²SCAN+U (U = 3 eV on Cu)", "before_relaxation": {"source": "a calculated one from the Alexandria database", "space_group": "I-4", "cell": {"a": 5.589, "c": 10.855}, "sites": [["Sr", "2a", 0, 0, 0], ["Ca", "2c", 0, 0.5, 0.25], ["Cu", "2b", 0, 0, 0.5], ["Cu", "2d", 0, 0.5, 0.75], ["F", "8g", 0.1316, 0.2928, 0.4388], ["F", "8g", 0.1576, 0.7867, 0.8053]]}}, "notes_on_the_results": {"notes": ["The lowest orders that were compared lie within 1 meV per magnetic atom of each other, so in this method the crystal would order only below about 10 K, if at all, unless other pairs of spins couple more strongly.", "Through its 8 F, Sr shares edges with 4 Ca, and corners with 8 Cu. Through its 8 F, Ca shares edges with 4 Sr, and corners with 8 Cu. Through its 4 F, each Cu shares corners with 4 Sr and 4 Ca.", "Its opposed Cu moments are equal, as in an antiferromagnet, and it counts as ferrimagnetic only because no symmetry relates their sites.", "Occupations of the d shells' natural orbitals, out of 1 for each spin, with U = 3 eV on Cu: Cu1, majority 0.99 × 5 and minority 1.00 × 2, 0.99 × 2, 0.20; Cu2, majority 0.99 × 5 and minority 1.00 × 2, 0.99 × 2, 0.21.", "The electrons with a U may settle in several states, and this is the lowest that a search found in this cell.", "The band gap runs from the top of the valence bands at Γ in the spin of the negative moments to the bottom of the conduction bands at the zone-boundary point k = (0, 0, 1) in the other. The least direct gap within one spin lies at the zone-boundary point k = (0, 0, 1). Here k is in the reciprocal axes of the conventional cell."]}, "run_times": {"relaxation_and_ground_state": ["The learned potential PET-MAD, first guess at the structure, which DFT may not use (12 atoms): 12 s on 4 vCPUs (Intel Xeon).", "r²SCAN+U single point, 11 runs: from 10 s (12 atoms, 4×4×4 k-mesh, light settings) to 42 s (12 atoms, 245 k-points, spin-polarised) on 4 vCPUs (AMD EPYC), summing to 4.1 min.", "r²SCAN+U single point, 5 runs (spin-polarised): from 13 s (24 atoms, 32 k-points, light settings) to 59 s (24 atoms, 128 k-points) on 16 vCPUs (AMD EPYC), summing to 2.0 min.", "r²SCAN+U search for the lowest filling of the orbitals, 2 runs (12 atoms, 16 k-points, spin-polarised, light settings): 10 to 19 s each on 4 vCPUs (AMD EPYC).", "r²SCAN+U relaxation (12 atoms, 4×4×4 k-mesh, spin-polarised, 6 steps): 12 s on 16 vCPUs (AMD EPYC).", "r²SCAN+U single point with band energies, 2 runs (12 atoms, 256 k-points, spin-polarised): 16 s (bands at 17 k-points) and 19 s (bands at 81 k-points) on 16 vCPUs (AMD EPYC).", "Together these used 64 vCPU-minutes."]}}